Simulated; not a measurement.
{"formula": "SrPtZn2Al", "space_group": "Imm2", "property": "orbital make-up of the electronic states", "method": {"name": "r²SCAN, with Löwdin's projections of the states", "program": "our DFT code", "known_error": "In our tests on 61 crystals, our DFT code and VASP agreed within 0.05 eV on a centre and 1 point on a share nine times in ten, but another choice of orbitals often changes a share by 10 to 60% of itself, and typically moves a centre by 0.1 eV, or by 0.3 for an early metal's d and 0.7 for a metal's p."}, "notes": ["Our DFT code projects the states on free atoms' orbitals, made orthogonal by Löwdin's method, and our own script averages over energy, so counts and shares are approximate.", "A shell's centre is the mean energy of the middle 80% of its filled states, over all its element's atoms, and its marks are the means around their 10% and 90% points. Its count includes its share of the bonds, so a formally empty shell has one too.", "In our tests against measurement (in arXiv:1505.05245 and arXiv:2007.11150), r²SCAN put the d states of Zn and Cd 1.6 to 3.2 eV too high.", "Energies are from the Fermi level, and states are counted down to −12 eV, or −17 for Zn 3d and Al 3p. A shell may have gaps between its marks, so its centre is a mean and needn't be a level. Weight in a distant band can pull a mark far out, and the centre too.", "Densities of states are of both spins, and are converged to about 5%, except beside narrow peaks and in dips. Those at the Fermi level are averaged over about 0.1 eV, so beside a steep edge they take in its tail.", "The rest of the states lies in shells that aren't named, such as most elements' outer s, or in no orbital, as between the atoms. Most metals' empty p shells aren't projected on, so their neighbours' counts and shares take in part of that weight.", "The empty d shell of Sr is projected on for the shares, and not for the counts.", "The d shell of Sr is wide enough to take in part of the neighbours' states, so its weight at the Fermi level can be too high.", "These states are calculated without spin–orbit coupling, which would split Pt 5d."], "structure": {"cell": {"a": 4.194, "b": 4.383, "c": 10.945}, "sites": [["Sr", "2a", 0, 0, 0], ["Pt", "2a", 0, 0, 0.3782], ["Zn", "2a", 0, 0, 0.6133], ["Zn", "2b", 0, 0.5, 0.2532], ["Al", "2b", 0, 0.5, 0.7554]], "relaxed_in": "r²SCAN", "starting_structure": "a calculated one from the Alexandria database"}, "values": {"filled_shells": {"Pt 5d": {"electrons_per_atom": 9.3, "centre_eV": -3.47, "lower_mark_eV": -4.8, "upper_mark_eV": -2.1}, "Zn 3d": {"electrons_per_atom": 10.0, "centre_eV": -7.44, "lower_mark_eV": -7.7, "upper_mark_eV": -7.1}, "Al 3p": {"electrons_per_atom": 2.8, "centre_eV": -2.94, "lower_mark_eV": -6.6, "upper_mark_eV": -0.4}}, "states_at_the_fermi_level_per_eV_per_atom": 0.45, "mean_states_per_eV_per_atom_in_ranges_from_the_fermi_level": {"−1.5 to 0 eV": 0.4, "−0.3 to 0 eV": 0.41, "0 to 0.3 eV": 0.47, "0 to 1.5 eV": 0.43}, "shares_at_the_fermi_level_percent": {"Sr 4d": 29, "Al 3p": 25, "Pt 5d": 9, "Zn 3d": 1, "the rest": 36}, "states_at_the_fermi_level_per_eV_per_atom_of_its_element": {"Sr 4d": 0.65, "Pt 5d": 0.2, "Zn 3d": 0.009, "Al 3p": 0.57}}, "ground_state": {"method": "r²SCAN", "program": "our DFT code", "energy_above_hull_meV_per_atom": 71, "magnetic_order": "none"}, "notes_on_the_results": {"notes": ["Within 1.5 eV of the Fermi level the density of states, per eV and atom and averaged over about 0.1 eV, is highest (0.51) at +0.30 eV. Within 1.5 eV of the Fermi level it is lowest (0.34) at the lower end of that range."]}, "run_times": {"this_property": ["Our DFT code, r²SCAN single point with density of states, 2 runs (5 atoms, 9×9×9 k-mesh, 17×17×17 k-mesh for the density of states): 23 to 27 s each on 16 vCPUs (AMD EPYC).", "Of these, the runs added for the analysis of the shells (methods run: r²SCAN) used 6.1 vCPU-minutes.", "Of these, the runs added for the analysis of the Fermi level (methods run: r²SCAN) used 7.2 vCPU-minutes.", "A calculation may also rest on runs that weren't added for it."]}}